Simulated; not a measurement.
{"property": "adsorption energy", "adsorbate": "NO", "adsorbate_name": "nitric oxide", "adsorbate_formula": "NO", "surface": "bare wurtzite ZnO(10-10)", "series": ["Adsorption of light diatomic gases on bare wurtzite ZnO(10-10), changing the molecule", "Adsorption of NO on the bare nonpolar faces of hexagonal semiconductors, changing the compound", "Adsorption of NO on bare oxides, changing the oxide", "Adsorption of NO on wurtzite ZnO(10-10), changing how the surface is ended"], "definition": "The energy of the slab with one adsorbate, less those of the relaxed clean slab and the free adsorbate, so that a negative one means binding. It has no zero-point, thermal or spin–orbit term.", "method": "Plane-wave PAW DFT, with a dipole correction and Gaussian smearing of 0.01 eV, extrapolated to none. r²SCAN+rVV10 relaxed the slabs at a cutoff of 570 eV with the Γ point. rev-vdW-DF2, RPBE-D3, HSE06-D3 and ωB97M-V are self-consistent single points on those structures, at 510 eV (570 for ωB97M-V). D3 is the dftd3 library's, with zero damping for RPBE and Becke–Johnson damping for HSE06. The free adsorbate is in a box, at Γ. The DFT code's cutoffs are the middle of a smooth edge, and its single points have its search for lower electronic states. Its runs with the adsorbate are spin-polarised, with the total moment held.", "slab": "The slab was cut from the bulk crystal, with 4 bilayers, of which the lowest 2 are held. Its back is bare and relaxed. Its cell has 64 Zn and 64 O, and one adsorbate on one side, which is 0.75 per nm².", "search": "The learned potential PET-MAD with D3 proposed poses from 80 starts and 24 further moves. DFT took a few steps in 11 trials, and went on to relax 5. The search was for the whole molecule, and didn't look for its reactions, whose products may lie much lower. Starts were put in contact, so a barrier may lie between the gas and a structure here.", "known_errors": "Against 25 measured energies of small molecules on bare MgO, TiO₂ and ZnO, r²SCAN+rVV10 passed our check. It missed them by 0.12 eV on average (20% of their mean), always binding too strongly, and changes between like cases by 0.08 eV (23%). The other methods' errors in the energies were 9% in rev-vdW-DF2, 17% in RPBE-D3, 24% in HSE06-D3 and 19% in ωB97M-V. None of those adsorbates was a radical or a reactive fragment, so this case counts as unchecked. In 76 adsorptions of molecules on silicon and, less often, its oxide and nitride, mostly weak ones, the mean differences from our values corrected to CCSD(T) were 8% (0.05 eV) for r²SCAN+rVV10, 10% for rev-vdW-DF2, 12% for ωB97M-V, 15% for RPBE-D3 and 17% for HSE06-D3. In 70 random cases, two searches that were at least as thorough as this one differed by over 0.05 eV in five (by up to 1.2 eV, or about 50%), and in a sixth only one of them found a minimum with the molecule whole. So a lower structure is missed in a few per cent or more. In 25 cases, 1.3 to 2 times the area moved the energy by 0.02 eV on average (1%), and 0.19 at most. In 27 cases on nine crystalline faces, a slab half as thick again moved it by 0.01 eV on average (1%) and 0.08 at most, but on rutile TiO₂(110) the thickness moved it by up to 0.3 eV (12%).", "adsorption_energy_eV": {"r²SCAN+rVV10": -0.6, "rev-vdW-DF2": -0.54, "RPBE-D3": -0.49, "HSE06-D3": -0.4, "ωB97M-V": -0.38}, "agreement": "The 5 functionals agree on the sign. They span 0.22 eV, or 37% of r²SCAN+rVV10's value.", "log10_of_the_desorption_rate_per_s": {"about": "Only an estimate, which takes the binding energy for the barrier. Its prefactor of 1e15 per second is assumed, and could be off by two or three powers of ten. Each 0.1 eV of error in the energy is about another, and r²SCAN+rVV10 mostly binds too strongly, so the true rate is probably higher, and may lie outside the range. A reaction may come first.", "150 °C": {"r²SCAN+rVV10": 8, "range_over_the_functionals": [8, 10]}, "300 °C": {"r²SCAN+rVV10": 10, "range_over_the_functionals": [10, 12]}}, "in_r²SCAN+rVV10": {"geometry": {"about": "A bond here is a distance within 0.4 Å of the sum of two covalent radii, or 0.3 Å with H.", "binding": "Its N is bonded to 1 Zn of the surface.", "bonds_to_the_surface": {"adsorbate N to surface Zn (which had bonds to 3 O)": {"ang": [2.21], "bond_index_ICOBI": [0.17]}}, "height_of_its_lowest_N_over_the_outermost_O_ang": 1.61, "its_most_changed_bonds_free_and_adsorbed_ang": {"N–O": [[1.146, 1.15]]}, "largest_move_in_the_slab_but_for_H_ang": {"Zn": 0.24}, "shortest_distance_to_its_periodic_images_ang": 10.29}, "parts_of_the_energy_eV": {"straining_the_slab": 0.1, "straining_the_adsorbate": 0.0, "joining_the_two_in_those_shapes": -0.7}, "rVV10's_term_within_the_whole_eV": -0.13, "bader_charges_e": {"net_on_the_adsorbate's_atoms": -0.05, "at_its_closest_bonds_before_and_after": {"adsorbate N": [0.45, 0.36], "surface Zn (which had bonds to 3 O)": [1.25, 1.28]}}, "dipole_of_the_free_adsorbate_debye": 0.18, "shift_of_the_vacuum_level_on_adsorption_eV": -0.15, "moments_muB": {"free_adsorbate": 1.0, "clean_slab": 0.0, "slab_with_the_adsorbate": 1.0, "of_which_on_the_adsorbate_by_hirshfeld": 0.9}, "vibrations": {"about": "Harmonic and unscaled. The slab is fixed but for atoms bonded to the adsorbate (unless 6.5 or more times as heavy as their partner), so some modes are partly the slab's. The zero-point change is with all of it fixed. The adsorbed list has only modes with over 12% of their kinetic energy on the adsorbate. Modes against the surface are rough, and those under 100 cm⁻¹ aren't listed.", "free_per_cm": [1957], "adsorbed_per_cm": [1874, 274, 251, 232, 225, 157, 127], "change_of_zero_point_energy_on_adsorption_eV": 0.04}, "other_relaxed_structures": [{"binding": "Its O is bonded to 1 Zn of the surface.", "closest_bonds": ["adsorbate O to surface Zn (which had bonds to 3 O), 2.25 Å"], "energy_from_the_same_zero_eV": -0.43}], "structure": {"about": "In Å, from the slab's nearest atom, with z along the outward normal.", "cell_ang": [[12.903, 0.0, 0.0], [0.0, 10.392, 0.0], [0.0, 0.0, 26.0]], "adsorbate": ["N 0.02 -1.35 1.75", "O 0.94 -1.51 2.42"], "nearest_atoms_of_the_slab": ["Zn 0.00 0.00 0.00", "O 0.01 -3.21 0.13", "O 1.62 -0.69 -0.84", "O -1.62 -0.69 -0.84", "Zn -1.64 -2.64 -0.71", "Zn 1.64 -2.65 -0.73", "O 0.00 1.86 0.14", "O 3.22 -3.29 0.14", "Zn 3.22 0.14 -0.22", "Zn -3.22 0.14 -0.22"]}}, "orbital_levels_from_the_vacuum_eV": {"about": "A thin slab's edges differ from a thick crystal's, and may be those of either face. An empty level within 1.2 eV of the vacuum is left out.", "r²SCAN+rVV10": {"clean_slab_over_the_whole_zone": {"highest_filled": -5.9, "lowest_empty": -4.64}, "free_adsorbate": {"highest_filled": -4.91, "lowest_empty": -3.91}, "with_the_adsorbate_on_the_mesh": {"highest_filled": -5.73, "lowest_empty": -4.49, "shares_of_those_on_the_adsorbate": [0.73, 0.12]}}, "HSE06": {"clean_slab_over_the_whole_zone": {"highest_filled": -6.7, "lowest_empty": -4.16}, "free_adsorbate": {"highest_filled": -5.95, "lowest_empty": -3.13}, "with_the_adsorbate_on_the_mesh": {"highest_filled": -6.53, "lowest_empty": -3.96, "shares_of_those_on_the_adsorbate": [0.0, 0.03]}}}, "runs_below": "They are those on the slab with its adsorbate, and any that ran out of memory. The references' had like inputs, and are left out with their warnings. The first steps were stopped after six on purpose, which the DFT code can call a failure.", "run_times": ["search for poses with the learned potential PET-MAD-S 1.6.0 and D3 (130 atoms): 869 s on 16 vCPUs (AMD EPYC).", "r²SCAN+rVV10 first steps from several poses in the DFT code, 3 runs (130 atoms): 814 to 1,308 s each on 8 vCPUs (Intel Xeon).", "r²SCAN+rVV10 relaxation, 4 runs (130 atoms): 282 to 987 s each on 8 vCPUs (AMD EPYC, Intel Xeon).", "r²SCAN+rVV10 forces at displaced structures, for vibrations, in the DFT code (130 atoms): 2,246 s on 8 vCPUs (Intel Xeon).", "r²SCAN+rVV10 single point, 2 runs (130 atoms): 168 to 923 s each on 8 vCPUs (AMD EPYC, Intel Xeon).", "rev-vdW-DF2 and RPBE single points (130 atoms): 652 s on 8 vCPUs (Intel Xeon).", "HSE06 single point (130 atoms): 1,642 s on 8 vCPUs (AMD EPYC).", "run in the DFT code that needed more memory: 1,187 s on 8 vCPUs (AMD EPYC).", "ωB97M-V single point (130 atoms): 2,759 s on 16 vCPUs (AMD EPYC)."]}